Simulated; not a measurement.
{"formula": "Ca3BiN", "space_group": "Pm-3m", "property": "point defect", "of": {"defect": "O on Bi's site"}, "method": {"name": "HSE06 supercell at one k-point, with the atoms held where r²SCAN left them after a search in PBEsol, and corrected for its size", "program": "VASP 6.6.1, with our DFT code for the band gap and the permittivities, our DFT code for the step to the valence-band top, and pydefect 0.10.1 for the correction", "known_error": "Twenty donors' levels were 0.13 eV from measured ones on average, but the eight deeper than 0.1 eV were 0.3 off and the worst 1.2. Any check of this hybrid's levels against measurement, here or in the notes, used r²SCAN's step from the supercell's highest filled level to the valence-band top. None was repeated with the hybrid's own step, which is used here. That step is calculated in our DFT code, and is taken to be the same in VASP."}, "notes": ["Charges from +1 to −1 were calculated, in a supercell of 50 atoms whose images lie 10.9 Å apart. There, at one mean-value k-point, away from Γ, VASP relaxed ten defect structures with PBEsol, and then, with r²SCAN, the best at each charge that the defect held. A relaxation stops, often at its first step in the second functional, once it is predicted to gain under 4 meV more in the first or 8 meV in the second, and that gain is counted. One that runs out of steps may have up to 50 meV left. The size correction (after Kumagai and Oba) uses a static permittivity of 24.", "Only the nearest neighbours are listed, so longer bonds may be left out.", "The remaining notes are on the crystal's structure and ground state.", "The ground state's two gaps alone don't show whether spin–orbit coupling has inverted the bands.", "Without spin–orbit coupling, the gap in r²SCAN of a compound of Pb, Bi or Po can be far wider than the real one, as it is in PbTe and Bi₂Te₃.", "With spin–orbit coupling a gap in r²SCAN is usually too narrow, unless the bands are inverted, so it needn't be nearer the real one than the gap without."], "values": {"host_band_gap_eV": 1.05, "stable_charges": [1, 0], "transition_levels": [{"charges": "+1/0", "above_valence_band_eV": 0.57, "below_conduction_band_eV": 0.48}]}, "structure": {"cell": {"a": 4.885}, "sites": [["Ca", "3c", 0, 0.5, 0.5], ["Bi", "1a", 0, 0, 0], ["N", "1b", 0.5, 0.5, 0.5]], "relaxed_in": "r²SCAN", "starting_structure": "a measured one from the Crystallography Open Database"}, "ground_state": {"method": "r²SCAN", "program": "our DFT code", "energy_above_hull_meV_per_atom": 0, "magnetic_order": "none"}, "notes_on_the_results": {"notes": ["VASP then ran HSE06 on three of the defect's structures and on the perfect cell, with the atoms held. Those are the states that were stable in r²SCAN or might become so, and the hybrid hasn't tested any other charge. The valence-band top is the perfect cell's highest level, moved by HSE06's own step from its k-point to the true top, and the gap of 1.1 eV is HSE06's by our DFT code. These values leave out spin–orbit coupling, which narrows the ground state's gap by 0.34 eV. The step from the perfect cell's highest filled level to the valence-band top is 0.53 eV, by two HSE06 runs in our DFT code on r²SCAN's structures: the perfect supercell at its one k-point, and the crystal's own cell on a k-mesh. Having only one k-point shifts that level, usually downwards through the exact exchange, and counting the step from it cancels that error.", "As the Fermi level rises through the gap, the defect's charge goes from +1 to 0. (+1/0) lies 0.57 eV above the valence-band top and 0.48 eV below the conduction-band bottom. No negative state was found to be stable in the gap (though the crossing (0/−1) lies only 0.03 eV inside the conduction band).", "Counting from the valence-band top, the study from r²SCAN's energies, in the same gap, has (+1/0) at 0.57 eV. That study's figures are by VASP.", "At a charge of +1, it has 4 Ca at 2.36 Å, where Bi had 12 Ca at 3.45 Å (of which 8 Ca are now 3.91 to 4.87 Å away), and lies 1.6 Å off the site. At a charge of 0, with one unpaired electron, it has 4 Ca at 2.31 Å, where Bi had 12 Ca at 3.45 Å (of which 8 Ca are now 3.96 to 4.93 Å away), and lies 1.8 Å off the site."]}, "run_times": {"this_property": ["Our DFT code, HSE06 single point (5 atoms, 128 k-points): 8 s on 16 vCPUs (AMD EPYC).", "Our DFT code, r²SCAN single point with band energies (5 atoms, 256 k-points, bands at 4 k-points): 8 s on 4 vCPUs (Intel Xeon).", "Our DFT code, r²SCAN DFPT Γ-point phonons, permittivity and Born charges with their ground state (5 atoms, 500 k-points, 2,916-point k-mesh for the density and further k-points of its own for the field's response): 59 s on 4 vCPUs (AMD EPYC 9R45).", "pydefect, finite-size charge corrections, 11 runs: 2 to 3 s each on 4 vCPUs, summing to 23 s.", "Our DFT code, HSE06 single point of the perfect supercell for the step to the valence-band top (50 atoms, 1 k-point): 37 s on 16 vCPUs (Intel Xeon).", "Our DFT code, HSE06 single point with band edges for the step to the valence-band top (5 atoms, 125 k-points): 11 s on 16 vCPUs (Intel Xeon).", "Its runs, timed or not, include those on the perfect crystal, and the semilocal search for the defect's structures."]}}